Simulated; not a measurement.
{"formula": "BaPt4P6", "space_group": "C2/c", "property": "spin–orbit splittings at the band edges", "method": {"name": "r²SCAN with spin–orbit coupling", "program": "dft", "known_error": "In our tests on 11 semiconductors with no atom heavier than tellurium, r²SCAN's split-off energies were typically 5% under the measured ones (in Carrier and Wei, arXiv:cond-mat/0403409), while its gaps are usually too narrow, and its spin splittings have had only one test against measurement (Sakano et al., arXiv:1205.3005)."}, "notes": ["The bands, and so the gap, were made self-consistent with spin–orbit coupling, with no atom moved.", "The crystal has an inversion, which with time reversal keeps every level twofold, so no band's spins are split.", "Coordinates of k are in the reciprocal axes of the conventional cell."], "values": {"r²SCAN_gap_without_the_coupling_eV": 0.71, "r²SCAN_gap_with_the_coupling_eV": 0.75, "valence_top_at": "near k = (0.78, 0, 0.06)", "conduction_bottom_at": "near k = (0.51, 0, 0.02)", "valence_spin_splitting_meV": 0, "valence_spin_splitting_coefficient_α_eV_Å": 0, "conduction_spin_splitting_meV": 0, "conduction_spin_splitting_coefficient_α_eV_Å": 0}, "structure": {"cell": {"a": 8.413, "b": 8.038, "c": 11.54, "beta": 90.49}, "sites": [["Ba", "4e", 0, 0.1055, 0.25], ["Pt", "4a", 0, 0, 0], ["Pt", "4b", 0, 0.5, 0], ["Pt", "8f", 0.2138, 0.206, 0.7501], ["P", "8f", 0.1079, 0.4773, 0.6945], ["P", "8f", 0.1382, 0.2461, 0.949], ["P", "8f", 0.2503, 0.366, 0.4479]], "relaxed_in": "r²SCAN", "starting_structure": "a guess, made by putting other elements into another crystal's structure, and relaxing or resizing it with learned potentials"}, "ground_state": {"method": "r²SCAN", "program": "dft", "energy_above_hull_meV_per_atom": 3, "magnetic_order": "none"}, "notes_on_the_results": {"notes": ["Without the coupling, neither edge is a threefold level that lies clear of the other bands, so no split-off energy is given.", "The remaining notes are on the crystal's structure and ground state.", "At its size, the gap in r²SCAN is typically 20 to 40% too narrow, by our tests, and can be under half the real one."]}, "run_times": {"this_property": ["r²SCAN+SOC single point with band energies (22 atoms, 48 k-points, with a search for the band edges over many further k-points): 68 s on 16 vCPUs (Intel Xeon)."]}}